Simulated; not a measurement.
{"material": "amorphous Co₉₁Nb₇Zr₂", "nominal_atomic_percent": {"Co": 91.0, "Nb": 7.0, "Zr": 2.0}, "how_its_cells_were_made": "The learned potential PET-OMat-S 1.0 cooled 4 melts of about 100 atoms (starting temperature 1600 to 1700 K) at 13 to 120 K/ps, with its pressure corrected to DFT's, to 45% of their starting temperature, and then to 300 K in a few ps. VASP, in r²SCAN at one k-point, with collinear spin from a ferromagnetic start, then relaxed each glass's atoms and volume at 0 K. So fast a quench leaves more disorder than a real glass has, and the composition may really crystallise or unmix.", "cell": "Number 3 of 4. One cell's values scatter about the glass's.", "atoms_in_the_cell": {"Co": 91, "Nb": 7, "Zr": 2}, "structure": {"method": "A learned potential's quench, relaxed in r²SCAN by VASP.", "cubic_cell_side_angstrom": 10.529, "positions_angstrom": {"Co": [[0.26, 0.18, 9.39], [3.7, 7.05, 3.1], [3.66, 9.36, 7.03], [5.75, 7.07, 1.64], [9.1, 6.11, 8.04], [5.63, 8.28, 3.66], [4.66, 1.89, 9.47], [5.94, 8.94, 7.89], [9.68, 8.0, 1.83], [8.42, 6.48, 5.39], [4.53, 10.11, 9.52], [0.7, 8.93, 0.24], [5.26, 4.06, 8.75], [4.47, 1.33, 1.22], [9.24, 3.42, 7.94], [5.61, 6.11, 9.95], [10.05, 8.41, 4.55], [0.37, 8.07, 8.15], [7.47, 3.9, 4.15], [0.65, 2.51, 9.39], [1.43, 8.95, 6.0], [0.73, 0.35, 7.08], [9.65, 4.5, 10.03], [0.17, 6.76, 6.22], [8.92, 8.42, 6.66], [6.53, 7.68, 6.1], [4.95, 4.99, 2.71], [4.17, 7.85, 9.16], [0.0, 3.16, 1.39], [6.29, 0.09, 0.68], [1.26, 4.77, 5.38], [7.0, 0.28, 9.09], [7.31, 8.86, 2.06], [1.5, 4.91, 0.15], [6.66, 4.86, 1.18], [4.52, 1.38, 4.36], [2.44, 0.42, 10.49], [3.31, 4.63, 6.95], [3.31, 9.47, 4.26], [0.91, 0.26, 4.35], [7.05, 6.95, 8.35], [7.46, 4.52, 9.45], [1.25, 2.49, 3.42], [4.16, 7.67, 5.51], [8.8, 10.03, 0.62], [6.36, 8.48, 10.29], [0.23, 2.29, 5.53], [7.38, 10.45, 6.71], [9.4, 0.08, 5.49], [9.17, 1.05, 7.78], [10.46, 6.33, 3.72], [3.45, 5.55, 9.14], [4.88, 6.37, 7.37], [7.29, 0.72, 4.22], [8.45, 2.33, 5.86], [6.46, 2.63, 0.2], [9.55, 4.54, 5.95], [6.21, 1.97, 5.79], [5.14, 0.61, 7.46], [5.47, 10.44, 2.89], [7.81, 1.19, 2.0], [2.75, 1.0, 8.22], [1.9, 7.15, 4.57], [5.44, 9.89, 5.41], [1.99, 7.17, 9.78], [2.2, 9.29, 8.79], [3.62, 6.22, 0.87], [2.8, 3.04, 5.07], [2.9, 3.37, 9.06], [1.27, 8.89, 2.99], [3.56, 5.47, 4.88], [7.97, 6.71, 0.19], [9.21, 9.99, 3.08], [4.28, 2.63, 7.02], [10.26, 6.78, 10.16], [2.76, 0.75, 5.81], [2.5, 7.08, 7.21], [6.02, 2.67, 2.6], [1.62, 2.79, 7.18], [9.9, 4.1, 3.65], [2.76, 0.67, 2.75], [1.39, 7.02, 1.58], [9.39, 1.82, 3.6], [5.89, 6.07, 4.54], [6.93, 2.36, 8.07], [8.3, 3.52, 1.85], [3.7, 3.01, 2.92], [7.71, 8.93, 4.56], [4.43, 3.98, 0.56], [5.08, 3.74, 4.82], [9.99, 5.5, 1.59]], "Nb": [[8.82, 1.92, 10.19], [0.93, 5.11, 8.16], [7.93, 6.33, 2.93], [0.36, 0.58, 1.59], [8.71, 8.92, 9.06], [2.32, 2.63, 0.88], [2.02, 4.89, 2.8]], "Zr": [[6.91, 4.66, 6.71], [3.52, 8.99, 1.26]]}}, "density": {"method": "The volume that VASP's r²SCAN gave after the learned potential's quench.", "known_error": "Against 31 measured amorphous metals it was 3% high on average, and its root-mean-square error in a change was 9%.", "g_per_cm3": 8.81}}